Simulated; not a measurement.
{"formula": "Sc8RhAu2", "space_group": "C2/m", "property": "Mössbauer parameters", "of": {"nucleus": "197Au"}, "method": {"name": "r²SCAN", "program": "dft", "known_error": "Those of linear gold(I) were 11 to 38% too small, and those of square-planar gold(III) up to 1.9 mm/s off, most of all where the measured one is near zero. These runs use the DFT code's usual PAW data, as the ground state did."}, "notes": ["The hyperfine field rests on the calculated magnetic order, leaves out its orbital and dipolar parts, which can be as large, and isn't given as a value. It has hardly been tested at this nucleus, and may be several times off.", "Spin–orbit coupling is left out, which can move the gradients at and beside Au. In our tests it moved some heavy elements' by next to nothing, and Bi's in Bi₂Se₃ by over half.", "The gradients are those of the magnetic state, whose order, uneven filling of the orbitals or slight distortion can give a site a gradient or an asymmetry that the structure's symmetry forbids.", "The line was fitted to shifts from −1.47 to +2.45 mm/s, so one outside that range may be further off."], "caution": "The crystal's structure or ground state is in some doubt; see the notes after the results.", "structure": {"cell": {"a": 15.999, "b": 4.806, "c": 6.404, "beta": 109.02}, "sites": [["Sc", "4i", 0.0939, 0, 0.4406], ["Sc", "4i", 0.1615, 0, 0.9602], ["Sc", "4i", 0.3036, 0, 0.707], ["Sc", "4i", 0.4745, 0, 0.2155], ["Rh", "2a", 0, 0, 0], ["Au", "4i", 0.3169, 0, 0.2975]], "relaxed_in": "r²SCAN", "starting_structure": "a guess, made by putting other elements into a known structure and scaling its cell"}, "values": {"sites": {"Au": {"isomer_shift_mm_per_s": null, "quadrupole_splitting_mm_per_s": -2.07, "Vzz_1e21_V_per_m2": -18.7, "asymmetry": 0.52, "Vzz_axis": "along b", "contact_hyperfine_field_T": null}}}, "ground_state": {"method": "r²SCAN", "program": "dft", "energy_above_hull_meV_per_atom": 13, "magnetic_order": "ferromagnetic", "kind_of_order_is_decided_in_this_method": false}, "notes_on_the_results": {"notes": ["The parameters are for atoms at rest. Velocities are for the γ ray of 77.3 keV. The splitting has the sign of eQVzz, for the ground level's tabulated quadrupole moment Q of +547 mb (Stone, IAEA, INDC(NDS)-0833, 2021).", "At Au the isomer shift comes out as +6.17 mm/s.", "At Au the calculation gives a contact hyperfine field of −0.3 T, counted as positive along the crystal's net spin moment.", "By Löwdin's projections in the DFT code, Au's d orbitals hold 9.49 electrons, and dxy + dx²−y² − (dxz + dyz)/2 − dz² is 0.00, with z along the axis of Vzz. These counts move charge from anions to cations, so they compare only between sites with like neighbours, and to about 0.03 electron. A positive imbalance makes Vzz more positive, but uneven p orbitals, which aren't counted, often outweigh it.", "The isomer shift is against a source in Pt, from the density at the nucleus by a straight line that is fitted to the measured shifts of 12 sites. It misses those by nearly a fifth of their range, so the shift isn't given as a value.", "The remaining notes are on the crystal's structure and ground state.", "The magnetic order is undecided, since the lowest states are too close to rank with confidence. DFT often gives a metal weak moments that the real one lacks, so this one's may not be real."]}, "run_times": {"this_property": ["r²SCAN single point with electric field gradients (11 atoms, 960 k-points, spin-polarised): 1.9 min on 16 vCPUs (Intel Xeon).", "r²SCAN single point with electric field gradients on a coarser k-mesh as a check (11 atoms, 400 k-points, spin-polarised): 2.1 min on 16 vCPUs (Intel Xeon).", "r²SCAN single point (11 atoms, 400 k-points, spin-polarised): 67 s on 16 vCPUs (AMD EPYC).", "Together these used 82 vCPU-minutes."]}}